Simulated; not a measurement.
{"formula": "LaCo13", "space_group": "Fm-3c", "property": "magnetic ground state among collinear orders", "method": {"name": "r²SCAN", "program": "dft", "known_error": "On metals of V to Ni other than oxides and halides in our tests, it told rightly whether a magnet has a net moment or is an antiferromagnet in 82 of 96, made strong magnets' net moments 14% too large on average, and gave moments to 13 of 22 that have no magnetic order. Its competing phases and elements may have used any of our builds. Put on one zero, their energies agreed within 0.13 meV per atom in nine of ten, but about one magnetic run in fifty ended in another state."}, "notes": ["The moments are spins alone, and a site's is that within a sphere whose radius is about 0.4 of its atom's shortest bond.", "A label such as Co1 counts that element's sites, in the structure's order.", "Moments that are too large can reverse the polarisation's sign, as they do in iron.", "In our tests r²SCAN made most magnetic metals' net moments too large, a few by over half. A weak moment can be several times too large, and even a large one may not be real."], "caution": "Some of these results are doubtful; see the notes after them.", "structure": {"cell": {"a": 11.214}, "sites": [["La", "8a", 0.25, 0.25, 0.25], ["Co", "8b", 0, 0, 0], ["Co", "96i", 0, 0.118, 0.1782]], "relaxed_in": "r²SCAN", "starting_structure": "a measured one from the Crystallography Open Database"}, "values": {"magnetic_order": "ferromagnetic", "kind_of_order_is_decided_in_this_method": true, "net_moment_μB_per_formula_unit": 22.43, "magnetisation_T": 1.48, "site_moments_μB": {"La": -0.27, "Co1": 1.75, "Co2": 1.93}, "spin_polarisation_at_fermi_level_percent": -78, "list_of_orders": [{"order": "parallel spins", "energy_meV_per_magnetic_atom": 0}, {"order": "spins opposed in none of the Co2–Co2 pairs at 2.38 Å, half of the Co1–Co2 pairs at 2.40 Å and half of the Co2–Co2 pairs at 2.49 Å", "energy_meV_per_magnetic_atom": 214}, {"order": "spins opposed in 2/3 of the Co2–Co2 pairs at 2.38 Å, 1/3 of the Co1–Co2 pairs at 2.40 Å and 2/3 of the Co2–Co2 pairs at 2.49 Å", "energy_meV_per_magnetic_atom": 260}, {"order": "spins opposed in all of the Co2–Co2 pairs at 2.38 Å, none of the Co1–Co2 pairs at 2.40 Å and none of the Co2–Co2 pairs at 2.49 Å", "energy_meV_per_magnetic_atom": 287}]}, "measured": ["The measured net moment is 20.28 μB per formula unit, from the saturation induction (quoted by Ido et al., Journal of Applied Physics, 1990).", "A measured moment includes the orbital part, which a calculation without spin–orbit coupling leaves out.", "Measured: net moment 1.45 μB/atom (from the saturation induction).", "Measured: saturation moment per atom 1.47 μB (NaZn13 type)."], "ground_state": {"method": "r²SCAN", "program": "dft", "energy_above_hull_meV_per_atom": 0}, "notes_on_the_results": {"notes": ["By their coarse meshes of k-points, the list's energies can be several meV off.", "The polarisation is averaged over about 0.1 eV, and is negative since it favours the minority spin.", "In a separate calculation of its elastic constants at 0 K, a strain lowered the structure's energy, so it came out mechanically unstable. These values are for it undistorted.", "The opposed moments on La are too small to count in the order's name, and over 0.5 μB they would make it ferrimagnetic.", "This is the lowest state found from 11 collinear starts. The list's distances and energies, per Co, are from rougher runs with fewer k-points, on the structure relaxed from parallel spins. With the two compared states relaxed and with the full k-points, the best other state lies 175 meV per Co higher. The list leaves out further states, from +287 up."]}}